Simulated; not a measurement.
{"formula": "RbAuZrTe3", "space_group": "P2_1/m", "property": "effective masses", "method": {"name": "r²SCAN+rVV10 without spin–orbit coupling or phonons, as the bare bands' conductivity masses, averaged over each edge's carriers at 300 K", "program": "The DFT code and BoltzTraP2 26.3.1"}, "notes": ["A carrier's mass is the harmonic mean over directions.", "The distance to the next band is the least at one k-point, among the states within 0.1 eV of the edge.", "Spin–orbit coupling on its heavy atoms can change the masses markedly.", "Coordinates of k are in the reciprocal axes of the conventional cell.", "The remaining notes are on the crystal's structure and ground state.", "The ground state's two gaps alone don't show whether spin–orbit coupling has inverted the bands.", "Without spin–orbit coupling, a narrow gap in r²SCAN+rVV10 of a compound of Sb, Te, Hg or Tl can be too wide as well as too narrow."], "caution": "Some of these results are doubtful; see the notes after them.", "values": {"electron_mass_mₑ": 0.57, "electron_masses_by_direction_mₑ": {"along b": 0.27, "at 9° from a": 0.89, "at 9° from the normal to the ab plane": 2.6}, "electron_density_of_states_mass_mₑ": 0.89, "effective_density_of_conduction_states_at_300_K_per_cm3": 2.1e+19, "conduction_bottom_at": "zone-boundary point k = (0, 0, 0.5)", "distance_to_the_next_conduction_band_eV": 0.1, "hole_mass_mₑ": 0.44, "hole_masses_by_direction_mₑ": {"along b": 0.18, "along [101]": 0.87, "at 12° from [10−1]": 5.5}, "hole_density_of_states_mass_mₑ": 0.82, "effective_density_of_valence_states_at_300_K_per_cm3": 1.9e+19, "valence_top_at": "Γ", "distance_to_the_next_valence_band_eV": 0.31}, "structure": {"cell": {"a": 8.987, "b": 4.203, "c": 10.866, "beta": 112.52}, "sites": [["Rb", "2e", 0.239, 0.25, 0.2134], ["Au", "2e", 0.4159, 0.25, 0.8898], ["Zr", "2e", 0.7974, 0.25, 0.3281], ["Te", "2e", 0.4114, 0.25, 0.6384], ["Te", "2e", 0.7609, 0.25, 0.0576], ["Te", "2e", 0.9544, 0.25, 0.6262]], "relaxed_in": "r²SCAN+rVV10", "starting_structure": "a calculated one from the Alexandria database"}, "ground_state": {"method": "r²SCAN+rVV10", "program": "dft", "energy_above_hull_meV_per_atom": 0, "magnetic_order": "none"}, "notes_on_the_results": {"notes": ["Spin–orbit coupling may invert these bands, which would make these masses false.", "The gap of these bands, 0.16 eV, is well under HSE06's with spin–orbit coupling, 0.36, so a light band's mass is probably too light."], "on_the_method": {"known_error": "These bands' gap is far from HSE06's, which our tests don't cover, and a light band's mass can then be off by a factor of two or more."}}, "run_times": {"this_property": ["r²SCAN+rVV10 single point with band energies, 6 runs (12 atoms, 60 k-points): from 11 s (bands at 254 k-points) to 37 s (bands at 320 k-points) on 16 vCPUs, summing to 1.9 min.", "BoltzTraP2, band interpolation and Boltzmann transport (12 atoms, 4 bands, 633 irreducible k-points): 23 s on 4 vCPUs (AMD EPYC).", "Together these used 32 vCPU-minutes."]}}